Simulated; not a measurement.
{"formula": "Y6Ge3TeSe2", "space_group": "C2/m", "property": "electric field gradients and quadrupole couplings", "method": {"name": "r²SCAN+rVV10", "program": "dft", "known_error": "In our tests on 74 crystals, 83 quadrupole couplings of various elements lay typically 10% from the measured ones, and within 25% four times in five, though small ones can be far off."}, "notes": ["The gradients are for atoms at rest. Vzz is the tensor's principal value of largest size. A coupling is the size of eQVzz/h, for the isotope's tabulated quadrupole moment Q (Stone, IAEA, INDC(NDS)-0833, 2021). A site's number counts its element's sites in the structure's order.", "Spin–orbit coupling is left out, which can move the gradients at and beside Te. In our tests it moved some heavy elements' by next to nothing, and Bi's in Bi₂Se₃ by over half."], "caution": "Some of these results are doubtful; see the notes after them.", "values": {"sites": {"Y1": {"Vzz_1e21_V_per_m2": 0.67, "asymmetry": 0.12}, "Y2": {"Vzz_1e21_V_per_m2": -1.48, "asymmetry": 0.49}, "Y3": {"Vzz_1e21_V_per_m2": 1.59, "asymmetry": 0.29}, "Ge1": {"Vzz_1e21_V_per_m2": 1.21, "asymmetry": 0.54, "Vzz_axis": "towards a neighbouring Y", "isotope": "73Ge", "quadrupole_coupling_size_MHz": 5.73, "highest_NQR_line_MHz": 0.931}, "Ge2": {"Vzz_1e21_V_per_m2": -0.76, "asymmetry": 0.14, "Vzz_axis": "at 15° to its shortest bond (to Y)", "isotope": "73Ge", "quadrupole_coupling_size_MHz": 3.58, "highest_NQR_line_MHz": 0.596}, "Te": {"Vzz_1e21_V_per_m2": -3.01, "asymmetry": 0.78}, "Se": {"Vzz_1e21_V_per_m2": -1.57, "asymmetry": 0.55}}}, "structure": {"cell": {"a": 18.239, "b": 4.152, "c": 8.392, "beta": 103.92}, "sites": [["Y", "4i", 0.1638, 0, 0.0918], ["Y", "4i", 0.1743, 0, 0.5774], ["Y", "4i", 0.4975, 0, 0.7686], ["Ge", "2a", 0, 0, 0], ["Ge", "4i", 0.3345, 0, 0.6681], ["Te", "2c", 0, 0, 0.5], ["Se", "4i", 0.3323, 0, 0.1651]], "relaxed_in": "r²SCAN+rVV10", "starting_structure": "a calculated one from the Alexandria database"}, "ground_state": {"method": "r²SCAN+rVV10", "program": "dft", "energy_above_hull_meV_per_atom": 24, "magnetic_order": "none"}, "notes_on_the_results": {"notes": ["By Löwdin's projections, Ge1's p orbital along the axis of Vzz holds 1.15 electrons, and the two across it 1.14 each on average; Ge2's p orbital along the axis of Vzz holds 1.14 electrons, and the two across it 1.15 each on average. These counts move charge from anions to cations, so they compare only between sites with like neighbours, and to about 0.03 electron. In our tests an imbalance of under 0.2 electron followed the gradient poorly.", "At Y1, Y2, Y3, Te and Se, a coarser mesh of k-points may change the gradient by up to a quarter, or by 0.04 × 10²¹ V/m² where it is small."]}, "run_times": {"this_property": ["r²SCAN+rVV10 single point with electric field gradients, 2 runs (12 atoms): 22 s (288 k-points) and 29 s (600 k-points) on 16 vCPUs (AMD EPYC).", "r²SCAN+rVV10 single point (12 atoms, 288 k-points): 25 s on 16 vCPUs (AMD EPYC).", "Together these used 20 vCPU-minutes."]}}